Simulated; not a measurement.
{"formula": "Tl2PuSe3", "space_group": "C2/m", "property": "band gap", "method": {"name": "HSE06, without phonons or spin–orbit coupling", "program": "dft", "known_error": "We have no test on such magnets, and in our tests on four magnetic dioxides of actinides HSE06 missed the measured gap by 0.3 eV on average."}, "notes": ["Whether the gap is direct is judged in the zone of the magnetic cell, which is twice as large as the crystal's primitive cell and folds its bands.", "Spin–orbit coupling, which is left out, splits a partly filled f shell, and may change this gap markedly.", "The remaining notes are on the crystal's structure and ground state.", "A partly filled 5f shell has several states in r²SCAN, and a calculation can end in one that is up to 0.1 eV per atom above the lowest, with another gap and another ranking of the magnetic orders.", "r²SCAN puts the filled 5f levels of plutonium too high and the empty ones too low, so the real gap may be much wider than r²SCAN's.", "r²SCAN+rVV10 can choose the wrong magnetic order, or give one to a crystal that really has none."], "caution": "The crystal's structure or ground state is in some doubt; see the notes after the results.", "values": {"band_gap_eV": 0.32, "gap_type": "indirect", "least_direct_gap_eV": 0.41, "band_gap_with_spin_orbit_eV": null}, "structure": {"cell": {"a": 7.564, "b": 12.654, "c": 7.826, "beta": 107.29}, "sites": [["Tl", "2a", 0, 0, 0], ["Tl", "2d", 0, 0.5, 0.5], ["Tl", "4g", 0, 0.3481, 0], ["Pu", "4h", 0, 0.1694, 0.5], ["Se", "4i", 0.1963, 0, 0.7015], ["Se", "8j", 0.2381, 0.1866, 0.2795]], "relaxed_in": "r²SCAN+rVV10", "starting_structure": "a calculated one from the Alexandria database"}, "ground_state": {"method": "r²SCAN+rVV10", "program": "dft", "energy_above_hull_meV_per_atom": 15, "band_gap_eV": 0.09, "band_gap_with_spin_orbit_eV": 0.11, "magnetic_order": "antiferromagnetic"}, "notes_on_the_results": {"notes": ["HSE06 with spin–orbit coupling isn't set up here for magnets. The change that the coupling makes in r²SCAN+rVV10 would leave a gap of 0.34 eV, but what it does to this partly filled shell there needn't hold in HSE06.", "The remaining notes are on the crystal's structure and ground state.", "The ground state's moments on plutonium are the spins alone, without the orbital moments that spin–orbit coupling brings. The real moments on plutonium, and their order, may be quite different, or they may vanish.", "The ground state's band edges weren't searched for again with spin–orbit coupling, so its gap with that may be too wide."]}, "run_times": {"this_property": ["HSE06 single point with band energies, 4 runs (24 atoms, 12 k-points, spin-polarised): from 23 min (bands at 9 k-points) to 41 min (bands at 15 k-points) on 32 vCPUs (Intel Xeon), summing to 2.3 h.", "PBEsol+U single point, 2 runs (24 atoms, 4 k-points, spin-polarised): 43 to 60 s each on 4 vCPUs (Intel Xeon).", "PBEsol+U search for the lowest filling of the orbitals (24 atoms, 4 k-points, spin-polarised, light settings): 8.0 min on 4 vCPUs (Intel Xeon).", "Together these used 75 vCPU-hours."]}}